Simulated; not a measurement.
{"formula": "Ag2CdGeSe4", "space_group": "I-42m", "property": "effective masses", "method": {"name": "r²SCAN+rVV10 without spin–orbit coupling or phonons, as the bare bands' conductivity masses, averaged over each edge's carriers at 300 K", "program": "The DFT code and BoltzTraP2 26.3.1"}, "notes": ["A carrier's mass is the harmonic mean over directions.", "The distance to the next band is the least at one k-point, among the states within 0.1 eV of the edge.", "A density-of-states mass gives the effective density of states at 300 K, and can lie under the conductivity mass where a band isn't parabolic.", "Spin–orbit coupling splits a degenerate valence top, and can make the holes' density-of-states mass lighter.", "The remaining notes are on the crystal's structure and ground state.", "r²SCAN+rVV10 puts Cu's and Ag's filled d levels too high, so such a compound's gap is typically 0.6 to 1.1 eV too narrow, and can close."], "caution": "Some of these results are doubtful; see the notes after them.", "structure": {"cell": {"a": 5.858, "c": 12.118}, "sites": [["Ag", "4d", 0, 0.5, 0.25], ["Cd", "2a", 0, 0, 0], ["Ge", "2b", 0, 0, 0.5], ["Se", "8i", 0.2286, 0.2286, 0.3811]], "relaxed_in": "r²SCAN+rVV10", "starting_structure": "a calculated one, made by putting other elements into a structure from the Materials Project or the Crystallography Open Database and relaxing it with the learned potential PET-OMat"}, "values": {"electron_mass_mₑ": 0.072, "electron_masses_by_direction_mₑ": {"in the ab plane": 0.064, "along c": 0.097}, "electron_density_of_states_mass_mₑ": 0.064, "effective_density_of_conduction_states_at_300_K_per_cm3": 4.1e+17, "conduction_bottom_at": "Γ", "distance_to_the_next_conduction_band_eV": 2.13, "hole_mass_mₑ": 0.71, "hole_masses_by_direction_mₑ": {"in the ab plane": 0.72, "along c": 0.68}, "hole_density_of_states_mass_mₑ": 1.4, "effective_density_of_valence_states_at_300_K_per_cm3": 4.2e+19, "valence_top_at": "Γ", "distance_to_the_next_valence_band_eV": 0.0}, "ground_state": {"method": "r²SCAN+rVV10", "program": "dft", "energy_above_hull_meV_per_atom": 21, "magnetic_order": "none"}, "notes_on_the_results": {"notes": ["Two bands meet at the valence top.", "The gap of these bands, 0.28 eV, is well under HSE06's with spin–orbit coupling, 0.78, so a light band's mass is probably too light."], "on_the_method": {"known_error": "These bands' gap is far from HSE06's, which our tests don't cover, and a light band's mass can then be off by a factor of two or more."}}, "run_times": {"this_property": ["r²SCAN+rVV10 single point with band energies (8 atoms, 147 k-points, bands at 30 k-points): 17 s on 4 vCPUs (AMD EPYC).", "r²SCAN+rVV10 single point with band energies, 5 runs (8 atoms, 147 k-points): from 13 s (bands at 155 k-points) to 30 s (bands at 252 k-points) on 16 vCPUs (AMD EPYC), summing to 1.7 min.", "BoltzTraP2, band interpolation and Boltzmann transport (8 atoms, 4 bands, 571 irreducible k-points): 14 s on 4 vCPUs (AMD EPYC).", "Together these used 30 vCPU-minutes."]}}